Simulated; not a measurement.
{"formula": "Ti3BiTe", "space_group": "P2_1/m", "property": "plasma frequency and Fermi velocity", "method": {"name": "r²SCAN", "program": "The DFT code and BoltzTraP2 26.3.1", "known_error": "In our tests on 28 metals, its plasma frequencies missed the measured ones by 13% in the median and were mostly too high, most of all in the magnets Fe and FeSn, at 1.7 and 2.6 times the measured."}, "notes": ["BoltzTraP2 interpolated the bands from 913 irreducible k-points. The sums over the Fermi surface are at 300 K, without spin–orbit coupling. The plasma frequency is Drude's, unscreened. All electrons are taken to have one mean free path λ, which isn't calculated. Correlations that make electrons heavier are left out.", "These are the figures of the magnetic order that is given, and can change much with that order.", "The remaining notes are on the crystal's structure and ground state.", "r²SCAN can give a metal moments that are too large, or that the real one lacks, and can choose the wrong order."], "structure": {"cell": {"a": 7.188, "b": 3.746, "c": 8.124, "beta": 96.56}, "sites": [["Ti", "2e", 0.0169, 0.25, 0.3122], ["Ti", "2e", 0.1313, 0.25, 0.9335], ["Ti", "2e", 0.5763, 0.25, 0.1423], ["Bi", "2e", 0.7257, 0.25, 0.8159], ["Te", "2e", 0.2581, 0.25, 0.6149]], "relaxed_in": "r²SCAN", "starting_structure": "a calculated one from the Alexandria database"}, "values": {"plasma_frequency_eV": 1.38, "rms_fermi_velocity_1e5_m_per_s": 1.7, "resistivity_times_mean_free_path_1e-16_ohm_m2": 47.2, "lowest_plasma_frequency_eV": 1.11, "highest_plasma_frequency_eV": 1.55, "resistivity_times_mean_free_path_along_best_axis_1e-16_ohm_m2": 36.6, "resistivity_times_mean_free_path_along_worst_axis_1e-16_ohm_m2": 71.6}, "ground_state": {"method": "r²SCAN", "program": "dft", "energy_above_hull_meV_per_atom": 35, "magnetic_order": "antiferromagnetic"}, "notes_on_the_results": {"notes": ["The plasma frequency is 1.55 eV along b, 1.44 at 9° from [101] and 1.11 at 2° from [10−1], with a root mean square of 1.38. On their own k-mesh, these sums have 0.54 states per eV and atom at the Fermi level.", "The resistivity times λ is 36.6 × 10⁻¹⁶ Ω m² along b, 44.8 at 7° from [101] and 71.6 along [10−1], with a harmonic mean of 47.2."]}, "run_times": {"this_property": ["r²SCAN single point with band energies, 8 runs (20 atoms, 210 k-points, spin-polarised): from 47 s (bands at 55 k-points) to 2.7 min (bands at 320 k-points) on 16 vCPUs (AMD EPYC), summing to 16 min.", "BoltzTraP2, band interpolation and Boltzmann transport, 4 runs (20 atoms, 22 bands): from 4 s (55 irreducible k-points) to 8 s (913 irreducible k-points) on 4 vCPUs (AMD EPYC), summing to 23 s.", "Together these used 4.2 vCPU-hours."]}}